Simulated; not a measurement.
{"material": "monolayer MoSe₂ on Nb(110)", "family": "contacts to monolayer semiconductors", "design": {"channel": "MoSe2", "contact": "Nb", "face": null}, "system": "monolayer MoSe₂ on Nb(110)", "channel": "MoSe₂", "contact": "Nb", "contact_structure": "bcc", "contact_face": "(110)", "method": "One unstrained sheet on a slab of the contact, relaxed in r²SCAN+rVV10 by our DFT code, with 0.1 eV of Gaussian smearing, from a structure that the learned potential PET-MAD had chosen and relaxed. The free sheet's HSE06 band edges, with spin–orbit shifts from r²SCAN in VASP, are placed by the electrostatic potential at the sheet's innermost atoms. The values are the cells' weighted mean.", "check_against_measurements": {"summary": "Against published spectra of 18 monolayers on clean conductors (such as those of Bruix et al.), hole barriers were 0.20 eV off (root mean square, and 0.64 at worst), and the change from one channel to another 0.13 eV off, while three monolayer transistors' electron barriers (Xing et al. and Liu et al.) were 0.16 to 0.63 eV under the calculated ones. The change from one contact to another is much less sure: in those spectra it was 0.23 eV off, no better than predicting no change (0.20), and in devices, mostly of thicker flakes that were calculated as one sheet, it was 0.34 eV off against 0.42, a gain that rests on one laboratory's series, with only 5 of 14 large calculated changes measured at half their size or more. One more measured contact gave no result, as its relaxation didn't settle. A later comparison, with one spectrum each of MoSSe, WSSe, PtTe₂, phosphorene, arsenene and PbI₂ (such as that of Sakano et al.), was worse: their hole barriers were 0.38 eV off (0.73 for phosphorene), and a change of channel 0.41 eV, against 0.73 for predicting none. Beyond those, only the dichalcogenides of Mo and W, PtSe₂, InSe and GaSe were compared. The other properties, the metallic compounds and most of the other contacts weren't.", "properties": {"electron barrier": {"bar": "missed, with an error of 0.23 eV in a change of contact in spectra, against 0.20 for predicting no change, though it met the bar in devices and, over all the spectra, for a change of channel", "least_change_taken_as_resolved": "0.45 eV"}, "hole barrier": {"bar": "missed, with an error of 0.23 eV in a change of contact in spectra, against 0.20 for predicting no change, though it met the bar in devices and, over all the spectra, for a change of channel", "least_change_taken_as_resolved": "0.45 eV"}}, "failed": {"a barrier's change between two contacts, against spectra": "an error in a change of 0.23 eV, against a bar of 0.40 and 0.20 for predicting no change, though it beat that against devices"}}, "limits": "This is an ideal, clean and static contact to an undoped sheet, unlike a metal that is evaporated straight onto one. The free sheet's edges are moved rigidly, which leaves out the contact's screening of the gap and the mixing of their states. Barriers read from transistors can be far lower. Only pure Fe, Co and Ni have spin, and no charge density wave is looked for, though a contact's free top layer can relax into one. The sheet can shift one thin slab's work function by up to about 0.3 eV.", "caution": "Some of these results are doubtful; see the notes after them.", "definitions": "The electron barrier is the sheet's conduction edge less the Fermi level, and the hole barrier the Fermi level less its valence edge. The spacing is between the two facing planes of atoms. The work of separation parts the two without letting either relax.", "free_sheet": {"structure": "2H", "lattice_A": [3.304, 3.304], "ionisation_energy_eV": 5.622, "electron_affinity_eV": 3.817}, "values": {"electron_barrier_eV": 0.76, "hole_barrier_eV": 1.045, "work_function_of_slab_underside_eV": 4.611, "vacuum_level_change_on_adding_sheet_eV": -0.114, "rigid_work_of_separation_J_per_m2": 1.724, "spacing_between_outer_planes_A": 2.378}, "cells": [{"contact_thickness": "4 planes", "contact_strains": [0.0233, 0.0027], "area_A2": 47.26, "weight": 0.5, "values": {"electron_barrier_eV": 0.759, "hole_barrier_eV": 1.046, "work_function_of_slab_underside_eV": 4.612, "vacuum_level_change_on_adding_sheet_eV": -0.118, "rigid_work_of_separation_J_per_m2": 1.701, "spacing_between_outer_planes_A": 2.381}, "largest_force_eV_per_A": 0.032, "structure_from_learned_potential": {"cell_A": [[0.0, 5.722, 0.0], [-8.259, -2.861, 0.0], [0.0, 0.0, 26.595]], "symbols": ["Mo", "Se", "Se", "Mo", "Se", "Se", "Mo", "Se", "Se", "Mo", "Se", "Se", "Mo", "Se", "Se", "Nb", "Nb", "Nb", "Nb", "Nb", "Nb", "Nb", "Nb", "Nb", "Nb", "Nb", "Nb", "Nb", "Nb", "Nb", "Nb", "Nb", "Nb", "Nb", "Nb", "Nb", "Nb", "Nb", "Nb"], "positions_A": [[-14.672, 0.365, 17.907], [-14.678, 2.269, 19.539], [-14.673, 2.28, 16.032], [-11.395, 0.374, 17.946], [-11.411, 2.282, 19.595], [-11.349, 2.282, 16.296], [-13.041, 3.234, 17.904], [-13.049, 5.124, 19.559], [-12.992, 5.158, 16.093], [-8.059, 0.365, 17.911], [-8.034, 2.252, 19.584], [-8.087, 2.294, 16.266], [-9.712, 3.225, 17.974], [-9.71, 5.168, 19.587], [-9.752, 5.097, 16.252], [-5.493, 0.923, 13.839], [-2.736, 1.917, 13.88], [0.001, 2.876, 13.991], [-5.494, -1.941, 13.879], [-2.782, -0.93, 13.764], [0.023, -0.016, 13.755], [-6.883, 1.907, 11.56], [-4.13, 2.861, 11.56], [-1.376, 3.815, 11.56], [-6.883, -0.954, 11.56], [-4.13, 0.0, 11.56], [-1.376, 0.954, 11.56], [0.0, 0.0, 9.21], [-5.506, -1.907, 9.21], [-2.753, -0.954, 9.21], [0.0, 2.861, 9.21], [-5.506, 0.954, 9.21], [-2.753, 1.907, 9.21], [-1.376, 0.954, 7.0], [-6.883, -0.954, 7.0], [-4.13, 0.0, 7.0], [-1.376, 3.815, 7.0], [-6.883, 1.907, 7.0], [-4.13, 2.861, 7.0]]}, "structure_after_dft": {"cell_A": [[0.0, 5.722, 0.0], [-8.259, -2.861, 0.0], [0.0, 0.0, 26.595]], "symbols": ["Mo", "Se", "Se", "Mo", "Se", "Se", "Mo", "Se", "Se", "Mo", "Se", "Se", "Mo", "Se", "Se", "Nb", "Nb", "Nb", "Nb", "Nb", "Nb", "Nb", "Nb", "Nb", "Nb", "Nb", "Nb", "Nb", "Nb", "Nb", "Nb", "Nb", "Nb", "Nb", "Nb", "Nb", "Nb", "Nb", "Nb"], "positions_A": [[-14.724, 0.359, 17.896], [-14.72, 2.28, 19.517], [-14.691, 2.288, 16.047], [-11.431, 0.355, 17.933], [-11.443, 2.273, 19.581], [-11.379, 2.275, 16.292], [-13.065, 3.243, 17.895], [-13.091, 5.129, 19.557], [-13.037, 5.146, 16.1], [-8.112, 0.384, 17.882], [-8.08, 2.263, 19.576], [-8.148, 2.307, 16.247], [-9.746, 3.238, 17.975], [-9.748, 5.17, 19.58], [-9.792, 5.105, 16.216], [-5.494, 0.947, 13.79], [-2.732, 1.914, 13.803], [-0.014, 2.89, 13.939], [-5.493, -1.921, 13.848], [-2.789, -0.935, 13.719], [0.038, -0.019, 13.699], [-6.883, 1.907, 11.559], [-4.13, 2.861, 11.559], [-1.376, 3.815, 11.559], [-6.883, -0.954, 11.559], [-4.13, 0.0, 11.559], [-1.376, 0.954, 11.559], [0.0, 0.0, 9.24], [-5.506, -1.907, 9.24], [-2.753, -0.954, 9.24], [0.0, 2.861, 9.24], [-5.506, 0.954, 9.24], [-2.753, 1.907, 9.24], [-1.376, 0.954, 7.072], [-6.883, -0.954, 7.072], [-4.13, 0.0, 7.072], [-1.376, 3.815, 7.072], [-6.883, 1.907, 7.072], [-4.13, 2.861, 7.072]]}}, {"contact_thickness": "5 planes", "contact_strains": [0.0233, 0.0027], "area_A2": 47.26, "weight": 0.5, "values": {"electron_barrier_eV": 0.761, "hole_barrier_eV": 1.044, "work_function_of_slab_underside_eV": 4.609, "vacuum_level_change_on_adding_sheet_eV": -0.11, "rigid_work_of_separation_J_per_m2": 1.747, "spacing_between_outer_planes_A": 2.375}, "largest_force_eV_per_A": 0.028, "structure_from_learned_potential": {"cell_A": [[0.0, 5.722, 0.0], [-8.259, -2.861, 0.0], [0.0, 0.0, 28.888]], "symbols": ["Mo", "Se", "Se", "Mo", "Se", "Se", "Mo", "Se", "Se", "Mo", "Se", "Se", "Mo", "Se", "Se", "Nb", "Nb", "Nb", "Nb", "Nb", "Nb", "Nb", "Nb", "Nb", "Nb", "Nb", "Nb", "Nb", "Nb", "Nb", "Nb", "Nb", "Nb", "Nb", "Nb", "Nb", "Nb", "Nb", "Nb", "Nb", "Nb", "Nb", "Nb", "Nb", "Nb"], "positions_A": [[-6.963, 4.171, 20.265], [-6.96, 6.113, 21.879], [-7.002, 6.043, 18.543], [-3.664, 4.172, 20.199], [-3.67, 6.076, 21.831], [-3.663, 6.088, 18.327], [-5.311, 7.032, 20.203], [-5.286, 8.919, 21.876], [-5.338, 8.962, 18.558], [-0.386, 4.181, 20.237], [-0.402, 6.089, 21.888], [-0.341, 6.088, 18.588], [-2.031, 7.041, 20.196], [-2.04, 8.932, 21.852], [-1.985, 8.965, 18.39], [-5.506, 0.971, 16.283], [-2.742, 1.877, 16.128], [0.016, 2.87, 16.167], [-5.482, -1.92, 16.043], [-2.74, -0.987, 16.168], [-0.03, 0.021, 16.051], [-6.883, 1.907, 13.867], [-4.13, 2.861, 13.867], [-1.376, 3.815, 13.867], [-6.883, -0.954, 13.867], [-4.13, 0.0, 13.867], [-1.376, 0.954, 13.867], [0.0, 0.0, 11.542], [-5.506, -1.907, 11.542], [-2.753, -0.954, 11.542], [0.0, 2.861, 11.542], [-5.506, 0.954, 11.542], [-2.753, 1.907, 11.542], [-1.376, 0.954, 9.199], [-6.883, -0.954, 9.199], [-4.13, 0.0, 9.199], [-1.376, 3.815, 9.199], [-6.883, 1.907, 9.199], [-4.13, 2.861, 9.199], [-2.753, 1.907, 7.0], [0.0, 2.861, 7.0], [-5.506, 0.954, 7.0], [-2.753, -0.954, 7.0], [0.0, 0.0, 7.0], [-5.506, -1.907, 7.0]]}, "structure_after_dft": {"cell_A": [[0.0, 5.722, 0.0], [-8.259, -2.861, 0.0], [0.0, 0.0, 28.888]], "symbols": ["Mo", "Se", "Se", "Mo", "Se", "Se", "Mo", "Se", "Se", "Mo", "Se", "Se", "Mo", "Se", "Se", "Nb", "Nb", "Nb", "Nb", "Nb", "Nb", "Nb", "Nb", "Nb", "Nb", "Nb", "Nb", "Nb", "Nb", "Nb", "Nb", "Nb", "Nb", "Nb", "Nb", "Nb", "Nb", "Nb", "Nb", "Nb", "Nb", "Nb", "Nb", "Nb", "Nb"], "positions_A": [[-6.988, 4.193, 20.265], [-6.987, 6.122, 21.871], [-7.036, 6.058, 18.501], [-3.712, 4.185, 20.186], [-3.7, 6.097, 21.81], [-3.667, 6.102, 18.326], [-5.351, 7.051, 20.167], [-5.32, 8.935, 21.861], [-5.386, 8.982, 18.542], [-0.406, 4.178, 20.223], [-0.42, 6.089, 21.879], [-0.356, 6.092, 18.58], [-2.039, 7.048, 20.184], [-2.071, 8.946, 21.839], [-2.021, 8.964, 18.391], [-5.514, 0.987, 16.236], [-2.739, 1.898, 16.082], [0.023, 2.872, 16.089], [-5.474, -1.921, 15.993], [-2.736, -0.97, 16.141], [-0.039, 0.021, 16.013], [-6.883, 1.907, 13.824], [-4.13, 2.861, 13.824], [-1.376, 3.815, 13.824], [-6.883, -0.954, 13.824], [-4.13, 0.0, 13.824], [-1.376, 0.954, 13.824], [0.0, 0.0, 11.561], [-5.506, -1.907, 11.561], [-2.753, -0.954, 11.561], [0.0, 2.861, 11.561], [-5.506, 0.954, 11.561], [-2.753, 1.907, 11.561], [-1.376, 0.954, 9.249], [-6.883, -0.954, 9.249], [-4.13, 0.0, 9.249], [-1.376, 3.815, 9.249], [-6.883, 1.907, 9.249], [-4.13, 2.861, 9.249], [-2.753, 1.907, 7.078], [0.0, 2.861, 7.078], [-5.506, 0.954, 7.078], [-2.753, -0.954, 7.078], [0.0, 0.0, 7.078], [-5.506, -1.907, 7.078]]}}], "notes_on_the_results": {"notes": ["the sheet is chemically bound, by over 1 J/m², so mixed states may lie in its gap, and the barriers only say where the free sheet's edges would lie"]}, "run_times": ["starting structure from the learned potential PET-MAD, 2 runs (39 to 45 atoms): 23 to 26 s each on 16 vCPUs (Intel Xeon).", "r²SCAN+rVV10 relaxation in our DFT code, 2 runs (39 to 45 atoms): 129 to 196 s each on 16 vCPUs (AMD EPYC).", "r²SCAN+rVV10 single point in our DFT code, 2 runs (39 to 45 atoms): 110 to 111 s each on 16 vCPUs (AMD EPYC).", "r²SCAN+rVV10 single points on the whole and its two parts in our DFT code, 2 runs (39 to 45 atoms): 124 to 134 s each on 16 vCPUs (AMD EPYC, Intel Xeon)."]}